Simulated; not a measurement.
{"formula": "Cu5ZnSi", "space_group": "Cmcm", "property": "Bader charges", "method": {"name": "r²SCAN, with Bader's analysis of the density", "program": "our DFT code", "known_error": "In our tests on over 100 crystals, our DFT code's and VASP's mean charges of an element differed by 0.01 e in the median, and by about 0.3 e at most, in perchlorates, where our DFT code's match a calculation with all the electrons."}, "notes": ["Sites are numbered by element in the order of the structure's list, and are given only where an element's atoms differ by 0.05 e or more.", "A Bader charge is not an oxidation state: in a salt it's usually smaller, and in an alloy it also counts how the atoms share the space.", "Our own script averages the atoms' charges, and gives any maximum of the density on a bond between two like atoms of a non-metal or metalloid to those atoms.", "Electrons between the atoms, as in an electride, count as an atom's unless the density has a maximum there."], "structure": {"cell": {"a": 6.602, "b": 5.424, "c": 9.652}, "sites": [["Cu", "4c", 0, 0.0689, 0.25], ["Cu", "16h", 0.2057, 0.3494, 0.111], ["Zn", "4c", 0, 0.6345, 0.25], ["Si", "4a", 0, 0, 0]], "relaxed_in": "r²SCAN", "starting_structure": "a calculated one from the Alexandria database"}, "values": {"mean_charges_e": {"Cu": -0.06, "Zn": 0.25, "Si": 0.08}, "charges_of_unlike_sites_e": {"Cu1": -0.11, "Cu2": -0.05}, "mean_basin_volumes_Å3": {"Cu": 12.2, "Zn": 12.3, "Si": 13.3}}, "ground_state": {"method": "r²SCAN", "program": "our DFT code", "energy_above_hull_meV_per_atom": 62, "magnetic_order": "none"}, "run_times": {"this_property": ["Our DFT code, r²SCAN single point with Bader charges (14 atoms, 486 k-points): 29 s on 16 vCPUs (Intel Xeon)."]}}